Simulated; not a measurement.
{"formula": "ScTiSb", "space_group": "I4/mmm", "property": "magnetocrystalline anisotropy and orbital moments", "method": {"name": "r²SCAN with spin–orbit coupling, in the projected form, by second variation, summed by tetrahedra, without the spins' canting", "program": "dft", "known_error": "On 20 ferromagnetic metals in our tests, given their measured structures and orders, it had the measured easy direction for 16 and the anisotropy constant within a factor of two for 10, but another order can reverse its sign. r²SCAN has no unique form for spins that can tilt. On 60 random magnets with small cells, in the DFT code but with smearing, older PAW data and coarser k-meshes, the spin–orbit part in its multicollinear form, which we trust less, differed from the projected form's by a median of 21%, and had the other sign for 6."}, "notes": ["In the calculated order, spins are opposed in half of the Ti–Ti pairs at 2.89 Å and in all at 4.09 Å. The real crystal's pattern can be another.", "The anisotropy is for 0 K, and includes the dipolar energy. We haven't tested the orbital moments against measurements.", "The remaining notes are on the crystal's structure and ground state.", "r²SCAN can give a metal moments that are too large, or that the real one lacks, and can choose the wrong order."], "caution": "The crystal's structure or ground state is in some doubt; see the notes after the results.", "values": {"anisotropy_constant_MJ_per_m3": 0.0013, "anisotropy_energy_meV_per_magnetic_atom": 0.0005, "easy_axis": "[110]", "hard_axis": "[1 −1 0]", "direction_is_clear_of_the_k_point_error": false, "orbital_moments_μB": {"spins along [110]": {"Ti": -0.02}, "spins along c": {"Ti": -0.017}}}, "structure": {"cell": {"a": 4.086, "c": 15.28}, "sites": [["Sc", "4e", 0, 0, 0.1715], ["Ti", "4c", 0, 0.5, 0], ["Sb", "4e", 0, 0, 0.365]], "relaxed_in": "r²SCAN", "starting_structure": "a calculated one from the Open Quantum Materials Database"}, "ground_state": {"method": "r²SCAN", "program": "dft", "energy_above_hull_meV_per_atom": 10, "magnetic_order": "antiferromagnetic"}, "notes_on_the_results": {"notes": ["Spin–orbit coupling is added to the collinear state by second variation. In r²SCAN the spin moments within atomic spheres are Ti ±1.09 μB.", "The easiest direction comes out as [110]. Spins along c cost 0.0005 meV per magnetic atom more, and along [1 −1 0], the hardest, 0.0027. The barrier between the first two is K = 0.0013 MJ/m³, to within about 0.0013 from the k-points and how they are summed. K is too near its error, so which direction is easier isn't settled. The order has less symmetry than the crystal, and this is for the domain whose spins are reversed by the shortest step along [1 −1 1] and kept by that along [111].", "In meV per magnetic atom, the energy along c less that along [110] is made of +0.0148 from spin–orbit coupling in second variation with smearing, +0.0002 from removing the smearing and −0.0145 from the dipolar fields between the atoms (without a sample's shape). Half the change in each element's spin–orbit energy is Sc +0.0024, Ti +0.0107, Sb +0.0016. That splits what two elements cause together equally between them, and would add up to the first part if second order were exact.", "Orbital moments are means over a site's atoms, projected on orthogonalised (Löwdin) atomic orbitals, in second variation, and positive where parallel to the atom's spin.", "The dipolar part is summed over the spin density of the run without spin–orbit coupling. It leaves out each atom's field on itself, taking an atom to be all the points that lie nearest to it. With touching spheres as the atoms, it would be −0.0154 meV per magnetic atom, in place of −0.0145.", "In its projected form, r²SCAN sees the spin density only along the direction that is being tested, so a tilt of the spins away from that direction has no exchange field. Symmetry lets the spins cant when they lie along some of these directions. The projected form leaves out the energy of that canting, which can exceed the whole anisotropy, and reverse its sign.", "The finest k-mesh has 2,400 points. The directions' energies are summed on it by tetrahedra, which have no smearing but converge more slowly with the k-mesh. The density, the spin and orbital moments and the elements' shares have a Gaussian smearing of 0.1 eV. The PAW data and the cutoff, of 396 eV, are the defaults of the DFT code.", "The remaining notes are on the crystal's structure and ground state.", "The crystal lies 10 meV per atom above another structure of this formula, one from Alexandria in space group P4/nmm.", "In its magnetic order, a distortion strains the crystal by up to 0.3%, which is averaged out in the structure that is given."]}, "run_times": {"this_property": ["r²SCAN single point (12 atoms, 300 k-points, spin-polarised): 24 s on 8 vCPUs (Intel Xeon).", "NumPy and SciPy, dipolar sum over the spin density: 4 s on 8 vCPUs (Intel Xeon).", "r²SCAN single point with force-theorem magnetic anisotropy, continued from the converged state (12 atoms, 300 k-points, 2,400-point k-mesh for the non-self-consistent bands, spin-polarised): 3.4 min on 8 vCPUs (Intel Xeon).", "Together these used 31 vCPU-minutes."]}}